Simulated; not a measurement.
{"formula": "LaYZr2O7", "space_group": "Imma", "property": "refractive index and optical absorption", "method": {"name": "r²SCAN by independent particles, moved to HSE06's gap, without excitons, local fields, phonons or spin–orbit coupling", "program": "dft", "known_error": "In our tests on 54 crystals with direct gaps over 1.2 eV, it missed the refractive index measured below the gap by 3% on average, while Abbe numbers were about a quarter too high, and absorption near the edge was often only half the measured."}, "notes": ["r²SCAN misplaces the f levels of La, so the transitions from or to them are unreliable.", "The remaining notes are on the crystal's structure and ground state.", "The gap in r²SCAN is typically 20 to 30% too narrow, by our tests."], "values": {"refractive_index_at_long_wavelengths": 2.02, "electronic_permittivity": 4.09, "refractive_index_at_589_nm": 2.06, "birefringence_at_long_wavelengths": 0.002, "birefringence_at_589_nm": 0.003, "abbe_number": 40, "onset_of_direct_absorption_at_1_per_μm_eV": 5.65, "onset_above_band_gap_eV": 0.67, "onset_of_direct_absorption_at_10_per_μm_eV": 6.32, "direct_absorption_at_589_nm_per_μm": 0, "efficiency_of_an_ideal_solar_cell_0.5_μm_thick_by_direct_absorption_percent": 0.0}, "structure": {"cell": {"a": 7.535, "b": 7.528, "c": 10.673}, "sites": [["La", "4a", 0, 0, 0], ["Y", "4c", 0.25, 0.25, 0.25], ["Zr", "4b", 0, 0, 0.5], ["Zr", "4d", 0.25, 0.25, 0.75], ["O", "4e", 0, 0.25, 0.1372], ["O", "4e", 0, 0.25, 0.4155], ["O", "4e", 0, 0.25, 0.8347], ["O", "16j", 0.2088, 0.037, 0.627]], "relaxed_in": "r²SCAN", "starting_structure": "a guess, made by putting other elements into another crystal's structure, and relaxing or resizing it with learned potentials"}, "ground_state": {"method": "r²SCAN", "program": "dft", "energy_above_hull_meV_per_atom": 32, "magnetic_order": "none"}, "notes_on_the_results": {"notes": ["Every transition is moved up by 1.05 eV, which makes the least direct gap 5.00 eV, as in HSE06. The band gap in HSE06 is 4.98 eV, and without phonons nothing is absorbed between the two.", "The transition across r²SCAN's least direct gap, at Γ, is weak: its Kane energy 2|p|²/m is 0.02 eV, as a mean over polarisations (0.00 along a, 0.05 along b and 0.00 along c). The first transition at that point whose mean Kane energy is 1 eV or more lies 1.33 eV higher.", "Direct absorption that is under 1 per μm, but can still matter in a thick piece, begins at the least direct gap of 5.00 eV.", "The polarisations' onsets lie close together: their spread, from where one reaches 1 per μm to where all do, is 0.02 eV.", "Up to 12 eV, the mean ε₂, smoothed by 0.1 eV, has peaks of 6.3 at 7.8 eV and 6.0 at 8.9 eV.", "The onsets share the error of HSE06's gap. In our tests on crystals other than halides to which it gave 4 to 6 eV, HSE06 missed 14 measured band gaps by 0.4 eV on average, nearly always too narrow, and 28 edges of absorption by as much, either way."]}, "run_times": {"this_property": ["HSE06 single point with band energies (22 atoms, 16 k-points, bands at 3 k-points): 17 s on 16 vCPUs (AMD EPYC).", "r²SCAN single point with independent-particle optics (22 atoms, 72 k-points, 36-point k-mesh for the optics, 208 bands, k·p interpolation between the k-points): 2.0 min on 4 vCPUs (AMD EPYC).", "r²SCAN single point with independent-particle optics (22 atoms, 72 k-points, 1 k-point for the optics, 92 empty bands): 31 s on 4 vCPUs (AMD EPYC).", "Together these used 15 vCPU-minutes."]}}